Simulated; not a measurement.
{"formula": "Pt2PdGe", "space_group": "Fmmm", "property": "Bader charges", "method": {"name": "r²SCAN, with Bader's analysis of the density", "program": "our DFT code", "known_error": "In our tests on over 100 crystals, our DFT code's and VASP's mean charges of an element differed by 0.01 e in the median, and by about 0.3 e at most, in perchlorates, where our DFT code's match a calculation with all the electrons."}, "notes": ["A Bader charge is not an oxidation state: in a salt it's usually smaller, and in an alloy it also counts how the atoms share the space.", "Our own script averages the atoms' charges, and gives any maximum of the density on a bond between two like atoms of a non-metal or metalloid to those atoms.", "Electrons between the atoms, as in an electride, count as an atom's unless the density has a maximum there.", "The values leave out spin–orbit coupling."], "structure": {"cell": {"a": 7.703, "b": 7.802, "c": 8.038}, "sites": [["Pt", "8f", 0.25, 0.25, 0.25], ["Pt", "8h", 0, 0.1935, 0], ["Pd", "8g", 0.311, 0, 0], ["Ge", "8i", 0, 0, 0.2463]], "relaxed_in": "r²SCAN", "starting_structure": "a calculated one from the Alexandria database"}, "values": {"mean_charges_e": {"Pt": -0.38, "Pd": -0.04, "Ge": 0.79}, "mean_basin_volumes_Å3": {"Pt": 17.1, "Pd": 14.4, "Ge": 11.7}}, "ground_state": {"method": "r²SCAN", "program": "our DFT code", "energy_above_hull_meV_per_atom": 9, "magnetic_order": "none"}, "run_times": {"this_property": ["Our DFT code, r²SCAN single point with Bader charges (8 atoms, 9×9×9 k-mesh): 22 s on 4 vCPUs (AMD EPYC)."]}}